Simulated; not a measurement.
{"formula": "K2GdF6", "space_group": "P-62m", "property": "effective masses", "method": {"name": "r²SCAN without spin–orbit coupling or phonons, as the bare bands' conductivity masses, averaged over each edge's carriers at 300 K", "program": "The DFT code and BoltzTraP2 26.3.1", "known_error": "Our tests don't cover masses that fail their checks, or that are from a gap under 0.1 eV."}, "notes": ["Values are capped at 50 mₑ. A heavier mass is only rough, and the interpolation's noise can make it far too light.", "The magnetic cell is 4 times as large as the crystal's primitive cell. That folds the bands, so the next band can be the same one, brought from another wavevector.", "The remaining notes are on the crystal's structure and ground state.", "r²SCAN can choose the wrong magnetic order, or give one to a crystal that really has none."], "caution": "Some of these results are doubtful; see the notes after them.", "values": {"electron_mass_mₑ": null, "hole_mass_mₑ": null}, "structure": {"cell": {"a": 6.609, "c": 3.626}, "sites": [["K", "2c", "1/3", "2/3", 0], ["Gd", "1b", 0, 0, 0.5], ["F", "3f", 0.2299, 0, 0], ["F", "3g", 0.6515, 0, 0.5]], "relaxed_in": "r²SCAN", "starting_structure": "a calculated one from the Alexandria database"}, "ground_state": {"method": "r²SCAN", "program": "dft", "energy_above_hull_meV_per_atom": 57, "magnetic_order": "antiferromagnetic", "kind_of_order_is_decided_in_this_method": false}, "notes_on_the_results": {"notes": ["Carrier masses, by BoltzTraP2 on the DFT code's bands in r²SCAN without spin–orbit coupling, whose gap is 0.09 eV. They are averaged over the carriers in all of a band edge's valleys at 300 K, with one relaxation time, and over magnetic domains. The figures in these notes are only a guide, and aren't given as values.", "Electrons: 61 mₑ in the ab plane and 93 along c, with a harmonic mean of 69. Their density-of-states mass, with all bands and valleys, is 18.7 mₑ. At the edge's own wavevector, the next band of its spin lies 0.02 eV higher. Among the states within 0.1 eV of the edge, that vertical distance falls to zero.", "Holes: 68 mₑ in the ab plane and 36.8 along c, with a harmonic mean of 53. Their density-of-states mass, with all bands and valleys, is 16.5 mₑ. At the edge's own wavevector, the next band of its spin lies 0.06 eV lower. Among the states within 0.1 eV of the edge, that vertical distance falls to zero.", "With a gap under 0.1 eV the masses are unsure, since a slight error in the levels could close it, or change a light mass greatly.", "The remaining notes are on the crystal's structure and ground state.", "Learned potentials relaxed some other structures of this formula and put them higher, and DFT didn't calculate them, so one may still be lower.", "The magnetic order is undecided, since the lowest states are too close to rank with confidence.", "In its magnetic order, a distortion shifts atoms by up to 0.07 Å, which is averaged out in the structure that is given.", "In r²SCAN, a gap as narrow as this crystal's is often half the real one, or less."]}, "run_times": {"this_property": ["r²SCAN single point with band energies, 6 runs (36 atoms, 256 k-points, spin-polarised): from 5.0 min (bands at 45 k-points) to 8.2 min (bands at 160 k-points) on 16 vCPUs (Intel Xeon), summing to 39 min.", "BoltzTraP2, band interpolation and Boltzmann transport (36 atoms, 50 bands, 44 irreducible k-points): 6 s on 4 vCPUs (AMD EPYC).", "Together these used 10 vCPU-hours."]}}